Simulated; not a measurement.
{"formula": "Ti3SiN", "space_group": "Cmcm", "property": "dilute substitutional solute", "of": {"solute": "Co"}, "method": {"name": "r²SCAN supercell, relaxed in a fixed cell and corrected for its strain", "program": "dft", "known_error": "In pure non-magnetic metals, plain r²SCAN missed 22 measured heats of solution by 0.13 eV on average and up to 0.5, 32 changes of volume by 0.6 Å³ and up to 3.8, with transition metals' the worst, and 18 bindings with a vacancy by 0.07 eV and up to 0.2, and all three heats at saturation were 0.3 to 0.7 eV too high; no compound was checked."}, "notes": ["One atom of Co took the place of one of Si or Ti or N in a supercell of 60 atoms that repeats every 9.4 Å, and the atoms were relaxed in the fixed cell. Each of four unlike sites was calculated.", "An element's sites are numbered in the order in which the structure lists them."], "caution": "Some of these results are doubtful; see the notes after them.", "structure": {"cell": {"a": 3.123, "b": 10.369, "c": 8.037}, "sites": [["Ti", "4c", 0, 0.0503, 0.25], ["Ti", "8f", 0, 0.37, 0.0483], ["Si", "4c", 0, 0.7458, 0.25], ["N", "4a", 0, 0, 0]], "relaxed_in": "r²SCAN", "starting_structure": "a calculated one, made by putting other elements into a structure from the Materials Project or the Crystallography Open Database and relaxing it with the learned potential PET-OMat"}, "values": {"replaces": "Si", "heat_of_solution_from_its_element_eV": -0.09, "chemical_potential_of_the_replaced_atom_for_that_heat_from_its_element_eV": -2.0, "heat_of_solution_at_saturation_eV": 0.64, "change_of_volume_Å3_per_solute_atom": -0.2, "solute_moment_μB": 1.4}, "ground_state": {"method": "r²SCAN", "program": "dft", "energy_above_hull_meV_per_atom": 0, "magnetic_order": "none"}, "notes_on_the_results": {"notes": ["Its heat of solution on Si is −0.09 eV, counted from ferromagnetic fcc Co (space group Fm-3m, lower in r²SCAN than its usual form), so dissolving it gives off heat. That is for the growth of the host that favours the solute most, with a chemical potential, counted from the element at 0 K, of −2.00 eV for Si, in equilibrium with solid Ti₂N from the Materials Project and solid Ti₅Si₃ from the Materials Project. The heat would be 1.51 eV on Ti1, 1.65 eV on Ti2 and 2.16 eV on N, in the growth that favours each. So those differences needn't be site preferences. The Co prefers the site of Si to that of N by 2.24 eV where the host is grown poorest in Si or N, and the site of Si to that of Ti1 by 0.46 eV where it is poorest in Ti. At saturation the heat on Si is 0.64 eV, with chemical potentials, counted from the elements at 0 K, of −0.45 eV for Co and −1.71 eV for Si, in equilibrium with solid Ti₂N from the Materials Project and solid TiCo from the Materials Project. The higher the heat at saturation, the less dissolves. r²SCAN puts the magnetic metal Co too low in energy beside many of its compounds, so a heat that is counted from it may be some tenths of an eV too high, above all where the solute loses its moment.", "With the Co on Si, relaxing moves the nearest atoms: 8 Ti by 0.01 Å inwards on average. The Co stays on the site, and as nearest neighbours has 8 Ti at 2.53 to 2.69 Å. By the cell's stress and the host's bulk modulus, each atom of Co would hardly change the crystal's volume, by −0.2 Å³. The Co has a moment of 1.42 μB. A real solute's may fluctuate or be screened, which this calculation can't show, and its size and heat depend on it. The cell has a net moment of 1.37 μB, along the solute's.", "On Ti1 the Co would change the volume by −3.4 Å³, has a moment of 1.56 μB, and has 2 N at 2.05 Å. On Ti2 it would change the volume by −3.9 Å³, has a moment of 1.54 μB, and has 2 N at 2.20 Å and 2 Si at 2.44 Å. On N it would change the volume by +12.2 Å³, ends 0.95 Å off the site, has next to no moment, and has 3 Ti at 2.09 to 2.14 Å and 1 Si at 2.35 Å.", "No site between the atoms was calculated. Each cell was relaxed again after the Co had been pushed 0.3 Å off its place, so that no symmetry could hold it. That lowered the cell's energy by 0.35 eV for the lone Co on N, and the results above are for that form. A lower form may still have been missed. Zero-point motion and the entropy of vibrations are left out."]}, "run_times": {"this_property": ["Choice of a supercell: 4 s on 16 vCPUs (AMD EPYC).", "r²SCAN single point, 13 runs: from 11 s (10 atoms, 1,080 k-points) to 7.7 min (60 atoms, 180 k-points, spin-polarised) on 16 vCPUs (Intel Xeon), summing to 38 min.", "r²SCAN relaxation in a fixed cell, 20 runs (60 atoms, 3×3×3 k-mesh): from 27 s (6 steps) to 11 min (spin-polarised, 9 steps) on 16 vCPUs, summing to 62 min.", "Together these used 27 vCPU-hours.", "Its runs, timed or not, include those on the perfect crystal, but not any shared ones behind its elements' energies and its competing phases."]}}